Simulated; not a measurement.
{"formula": "Pb2RhF7", "space_group": "P2_1/c", "property": "spin–orbit splittings at the band edges", "method": {"name": "r²SCAN with spin–orbit coupling", "program": "dft", "known_error": "In our tests on 11 semiconductors with no atom heavier than tellurium, r²SCAN's split-off energies were typically 5% under the measured ones (in Carrier and Wei, arXiv:cond-mat/0403409), while its gaps are usually too narrow, and its spin splittings have had only one test against measurement (Sakano et al., arXiv:1205.3005)."}, "notes": ["The bands, and so the gap, were made self-consistent with spin–orbit coupling, with no atom moved.", "The crystal has an inversion, which with time reversal keeps every level twofold, so no band's spins are split.", "Coordinates of k are in the reciprocal axes of the conventional cell.", "The remaining notes are on the crystal's structure and ground state.", "In our tests on compounds of Rh, Ir, Pd, Pt or Au with oxygen or a halogen, the gap in r²SCAN was typically 30 to 50% narrower than HSE06's, which may itself be too wide.", "With spin–orbit coupling a gap in r²SCAN is usually too narrow, so it needn't be nearer the real one than the gap without."], "caution": "The crystal's structure or ground state is in some doubt; see the notes after the results.", "structure": {"cell": {"a": 5.58, "b": 11.933, "c": 8.768, "beta": 90.79}, "sites": [["Pb", "4e", 0.2164, 0.2074, 0.05], ["Pb", "4e", 0.2335, 0.5544, 0.1527], ["Rh", "4e", 0.3048, 0.6319, 0.6811], ["F", "4e", 0.0064, 0.7218, 0.7184], ["F", "4e", 0.1059, 0.1045, 0.5079], ["F", "4e", 0.116, 0.0093, 0.1815], ["F", "4e", 0.2137, 0.6647, 0.4664], ["F", "4e", 0.3996, 0.0531, 0.8734], ["F", "4e", 0.4139, 0.5992, 0.8939], ["F", "4e", 0.49, 0.2313, 0.3165]], "relaxed_in": "r²SCAN", "starting_structure": "a measured one from the Crystallography Open Database"}, "values": {"r²SCAN_gap_without_the_coupling_eV": 2.29, "r²SCAN_gap_with_the_coupling_eV": 2.18, "valence_top_at": "zone-boundary point k = (0.5, 0, 0)", "conduction_bottom_at": "zone-boundary point k = (0.5, 0, 0)", "valence_spin_splitting_meV": 0, "valence_spin_splitting_coefficient_α_eV_Å": 0, "conduction_spin_splitting_meV": 0, "conduction_spin_splitting_coefficient_α_eV_Å": 0}, "ground_state": {"method": "r²SCAN", "program": "dft", "energy_above_hull_meV_per_atom": 0, "magnetic_order": "none"}, "notes_on_the_results": {"notes": ["Without the coupling, neither edge is a threefold level that lies clear of the other bands, so no split-off energy is given.", "The remaining notes are on the crystal's structure and ground state.", "The ground state's band edges weren't searched for again with spin–orbit coupling, so its gap with that may be too wide."]}, "run_times": {"this_property": ["r²SCAN+SOC single point with band energies (40 atoms, 16 k-points, with a search for the band edges over many further k-points): 54 s on 16 vCPUs (AMD EPYC)."]}}